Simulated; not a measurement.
{"formula": "Ba2Cr3As2O2", "space_group": "I4/mmm", "property": "a calculation that gave no result", "of": {"calculation": "a slab", "settings": {"faces": 3, "most_electrons": 2100, "hybrid_electrons": 1200, "states": true, "thickness": 12, "hybrid": false}, "face": "(1 1 8)"}, "method": {"name": "a slab, for the crystal as relaxed in r²SCAN", "program": "dft"}, "notes": ["The remaining notes are on the crystal's structure and ground state.", "r²SCAN can give a metal moments that are too large, or that the real one lacks, and can choose the wrong order.", "r²SCAN's large moments on Cr made several metals' volumes over 5% too large in our tests.", "r²SCAN puts the magnetic metals Cr, Fe and Co too low in energy beside many of their compounds, so this crystal's energy above the hull may be too high."], "structure": {"cell": {"a": 4.089, "c": 20.642}, "sites": [["Ba", "4e", 0, 0, 0.4109], ["Cr", "2a", 0, 0, 0], ["Cr", "4d", 0, 0.5, 0.25], ["As", "4e", 0, 0, 0.1768], ["O", "4c", 0, 0.5, 0]], "relaxed_in": "r²SCAN", "starting_structure": "a calculated one from the Open Quantum Materials Database"}, "ground_state": {"method": "r²SCAN", "program": "dft", "energy_above_hull_meV_per_atom": 17, "magnetic_order": "antiferromagnetic"}, "notes_on_the_results": {"notes": ["The slab of (1 1 8) gave no values. A run needed more time or memory than it was given."]}, "run_times": {"this_calculation": ["The learned potential PET-OMat, first guess at the structure, which DFT may not use (18 atoms): 12 s on 4 vCPUs (AMD EPYC).", "The learned potential PET-OMat, screening and relaxations of candidate slabs, 5 runs: from 9 s (at most 96 atoms) to 2.6 min (at most 96 atoms, 12 faces) on 16 vCPUs, summing to 5.8 min.", "r²SCAN relaxation in a fixed cell, 3 runs (spin-polarised, cell with vacuum): from 54 s (18 atoms, 81 k-points, 5 steps) to 4.2 min (54 atoms, 18 k-points, 8 steps) on 16 vCPUs (AMD EPYC), summing to 7.5 min.", "r²SCAN single point, 6 runs (spin-polarised): from 46 s (18 atoms, 784 k-points) to 2.6 min (54 atoms, 42 k-points, cell with vacuum) on 16 vCPUs (AMD EPYC), summing to 9.7 min.", "r²SCAN relaxation in a fixed cell, unfinished (108 atoms, 14 k-points, spin-polarised, cell with vacuum): 8.2 h on 32 vCPUs (AMD EPYC).", "Together these used 269 vCPU-hours."]}}